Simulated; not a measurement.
{"formula": "LaPS4", "space_group": "P2_1/m", "property": "relaxed structure and formation energy", "method": {"name": "r²SCAN+rVV10", "program": "dft"}, "notes": ["A learned potential took the relaxation's first steps, and DFT finished it. No distortion of lower symmetry was looked for, except any that an order of spins or orbitals brings, so the crystal may be unstable against one.", "The hull is built from a list of measured and predicted phases of these elements, in the same method. Most of those were relaxed by a learned potential and then loosely by DFT, which in a few left the potential's cell as it was.", "A label such as S1 counts that element's sites, in the structure's order.", "The formation energy is relative to double hcp La, black P (measured enthalpies usually start from red P or else from white P, which lies higher) and orthorhombic S₈.", "The gap in r²SCAN+rVV10 is typically 20 to 30% too narrow, by our tests."], "structure": {"cell": {"a": 5.755, "b": 8.884, "c": 5.893, "beta": 100.14}, "sites": [["La", "2e", 0.1273, 0.25, 0.1904], ["P", "2e", 0.6116, 0.25, 0.6927], ["S", "2e", 0.2583, 0.25, 0.6953], ["S", "2e", 0.6497, 0.25, 0.3577], ["S", "4f", 0.2252, 0.5731, 0.1209]], "relaxed_in": "r²SCAN+rVV10", "before_relaxation": {"source": "a calculated one from the Alexandria database", "space_group": "P2_1/m", "cell": {"a": 5.818, "b": 9.078, "c": 5.926, "beta": 100.65}, "sites": [["La", "2e", 0.1424, 0.25, 0.181], ["P", "2e", 0.6273, 0.25, 0.6811], ["S", "2e", 0.2769, 0.25, 0.6859], ["S", "2e", 0.6599, 0.25, 0.3448], ["S", "4f", 0.205, 0.5763, 0.1318]]}}, "values": {"formation_energy_eV_per_atom": -1.256, "energy_above_hull_meV_per_atom": 76, "cohesive_energy_eV_per_atom": 4.6, "band_gap_eV": 1.73, "gap_is_direct": false, "least_direct_gap_eV": 1.74, "density_g_per_cm3": 3.34, "volume_Å3_per_atom": 24.72, "magnetic_order": "none", "dimensions_of_bonding": 3, "is_polar": false, "nearest_neighbours_Å": {"P–S": 2.02, "La–S": 2.94}, "neighbours": {"La": "8 S at 2.94 to 3.14 Å", "P": "4 S (1 at 2.02, 1 at 2.04 and 2 at 2.05 Å)", "S1": "1 P at 2.04 Å and 2 La at 2.94 and 3.14 Å", "S2": "1 P at 2.02 Å and 2 La at 2.99 and 3.08 Å", "S3": "1 P at 2.05 Å and 2 La at 2.94 and 2.97 Å"}, "lowest_mixture_of_other_formulas": [{"formula": "LaS2", "space_group": "Pnma", "share_of_atoms": 0.5, "formation_energy_eV_per_atom": -2.184, "structure_is_from": "the Materials Project"}, {"formula": "P4S9", "space_group": "P2_1/c", "share_of_atoms": 0.271, "formation_energy_eV_per_atom": -0.213, "structure_is_from": "the Materials Project"}, {"formula": "P4S7", "space_group": "P2_1/c", "share_of_atoms": 0.229, "formation_energy_eV_per_atom": -0.223, "structure_is_from": "the Materials Project"}], "energy_above_that_mixture_meV_per_atom": -55}, "notes_on_the_results": {"notes": ["Through its 8 S, La shares edges with 2 La and 2 P, and corners with 4 La and 4 P. Through its 4 S, P shares edges with 2 La, and corners with 4 La.", "The crystal lies 76 meV per atom above another structure of this formula, one from the Materials Project in space group I4_1/acd. That structure has a formation energy of −1.332 eV per atom and 24.6 Å³ per atom, and is listed with 48 atoms in its primitive cell. On its own mesh of k-points, that structure's gap is 2.9 eV in r²SCAN+rVV10. The Materials Project or the COD lists a sample in that space group.", "No moments survive from a start with parallel spins.", "The band gap is indirect, from a point near k = (0.53, 0, −0.44) to the zone-boundary point k = (0.5, 0, −0.5). At their nearest, the two edges' k-points lie 0.08 Å⁻¹ apart. The least direct gap lies at the zone-boundary point k = (0.5, 0, −0.5). Here k is in the reciprocal axes of the conventional cell."], "on_the_method": {"known_error": "On compounds with a large volume per atom in our tests, it missed measured formation enthalpies by 0.06 eV per atom and volumes by 1.7% on average. Its competing phases and elements may have used any of our builds. Put on one zero, their energies agreed within 0.13 meV per atom in nine of ten, but about one magnetic run in fifty ended in another state."}}, "run_times": {"relaxation_and_ground_state": ["The learned potential PET-MAD, first guess at the structure, which DFT may not use (12 atoms): 16 s on 4 vCPUs (AMD EPYC).", "r²SCAN+rVV10 single point (12 atoms, 36 k-points, spin-polarised): 23 s on 4 vCPUs (Intel Xeon).", "r²SCAN+rVV10 single point (12 atoms, 150 k-points): 9 s on 16 vCPUs (Intel Xeon).", "r²SCAN+rVV10 relaxation (12 atoms, 36 k-points, 6 steps): 9 s on 16 vCPUs (Intel Xeon).", "r²SCAN+rVV10 single point with band energies, 2 runs (12 atoms, 36 k-points): 11 s (bands at 31 k-points) and 14 s (bands at 95 k-points) on 16 vCPUs (Intel Xeon).", "r²SCAN+rVV10 single point with band energies (12 atoms, 36 k-points, bands at 25 k-points): 17 s on 4 vCPUs (Intel Xeon).", "Together these used 15 vCPU-minutes."]}}